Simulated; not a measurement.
{"series": "Guests making the same hops into vacancies of amorphous Ni₅₅W₄₅, in which only the guest changes", "guest": "Y", "host": "amorphous Ni₅₅W₄₅", "what": "One Y atom on a site of Ni or W, hopping into a vacancy of that site's element beside it. A real glass needn't diffuse by vacancies, which can close up, above all when it's warm.", "method": "Plane-wave PAW DFT in our DFT code, in neutral cells at the host's own lattice, with a Gaussian smearing of 0.1 eV and no vibrational terms. r²SCAN relaxed the atoms to about 0.025 eV/Å, and ran climbing-image elastic bands to 0.06, at the one k-point (¼, ¼, ¼) and without the program's default test that a top has only one unstable direction. Its energies are single points with a search for lower electronic states, on a shifted 2×2×2 mesh, with a smooth cutoff centred on 510 eV, and are extrapolated to no smearing. PBEsol and RPBE have the same structures, scaled to the host's volume in that functional, with no relaxation or search of their own, so a very low barrier can come out negative. They start from r²SCAN's state, or for a foreign guest from V to Ni afresh, with a moment on it.", "search": "The learned potential PET-MAD-S 1.6 tried 24 random vacancies, each with up to three of its nearest like atoms. 18 stayed open at both ends of a hop with a barrier, and each took its easiest such hop. r²SCAN ran 12 of them for the host's own atom, and these are among those that it confirmed. So they aren't a fair sample of all its sites, and probably favour that atom over a guest. A guest starts from that atom's band. The potential also relaxed three bowed paths for it, and r²SCAN ran the lowest that went another way, if that was about as low. Other neighbours' hops, and the vacancy's way back round the guest, weren't tried.", "definitions": "The substitution energy is that of exchanging a host atom for the guest, with both elements as reservoirs. It and the binding count from any lower state to which the host relaxed once its atom was put back (host_settled_by_eV). A vacancy's formation energy is against its own element too. The binding is positive where the guest makes the vacancy cheaper to form. The barrier is the path's top over its start. The activation over the host's own atom is the guest's barrier, less that atom's on the same hop and less the binding. An element's reference is its crystal, relaxed in each functional: hexagonal close-packed Y (μB an atom: 0.7 in r²SCAN, though the real metal is no magnet); face-centred cubic Ni (μB an atom: 0.7 in r²SCAN, 0.6 in PBEsol, 0.7 in RPBE); body-centred cubic W. A rate is (kT/h) exp(−barrier/kT), with that prefactor assumed, for a guest that is already at the start. It ignores the hop back, and so is no rate of diffusion. Neighbours lie within 0.45 Å of the sum of the two covalent radii. Charges and volumes are Bader's, and are null where the program warned of unstable basins at or beside the guest, and for Be, whose charges proved erratic. Moments are Hirshfeld's, and in a host that is otherwise no magnet a small one on the cell alone may be an artefact. atoms_near lists those within 3.6 Å of the guest, by their x, y and z from it in Å. band is at the one k-point, and gives each image's distance of the guest from its start in Å, and its energy in eV. Of the other bands, an unfinished one was usually stopped as too high, so its top is no saddle, and one to no well ends under 0.05 eV below its top. band's_warnings are the program's own codes. estimated_change_at_a_relaxed_volume_eV comes from the pressures and the bulk modulus, and isn't included in any value.", "lab_check": "This missed its check. In 14 cases in glasses of metals alone, changes between guests in the main method's mean activation over the host's own atom were set against those in measured activation energies of diffusion (Hahn et al., 1987; Dörner and Mehrer, 1991; Sharma et al., 1994; Faupel et al., 2003). They were off by a mean of 0.28 eV, or 99% of their measured size, and 3 of the 6 over 0.3 eV had the right sign. No barrier, binding, substitution energy or vacancy's energy was checked by itself.", "known_errors": "Sites differ, and one guest's barriers in one host scatter by a median 60% of their mean. A missed path leaves a barrier too high. Twice as many bowed paths from another seed moved 48 barriers by a mean of 0.000 eV (0.0% of their mean size). Going from the one k-point to the mesh moved 1309 barriers of voids and vacancies by a mean of 0.05 eV (5% of their mean size), and a 3×3×3 mesh then moved 16 voids' barriers by a mean of 0.02 eV (1% of their mean size). VASP's r²SCAN, on the same structures, differed from 23 barriers by a mean of 0.005 eV (0.5% of their mean size). The test of a top's order left 13 voids' barriers unchanged, 12 of them in metallic glasses. Three more, in trial cells of nitrides, gave no comparison, as the repeat found a lower start. No larger cell was tried.", "the_host": {"cells": "3 periodic cells with no surface, chosen from four or five for a low energy and no strong Bragg peak, though so small a cell can be partly ordered or demixed. Learned potentials quenched them from the melt (NEP89, under 1 GPa, at about 2 and 30 K/ps; PET-MAD-S 1.6 at about 60 K/ps). The learned PET-MAD-S 1.6 annealed each briefly and kept whichever of 520 or more local disturbances, swaps of unlike atoms among them, lowered it, and r²SCAN relaxed it to about zero stress. Such a glass can still settle further, and a deposited film can be more porous, less pure or crystalline.", "atoms_in_a_cell": {"Ni": 55, "W": 45}, "in_r²SCAN_without_spin": {"density_g_cm3": 14.75, "one_cell's_rough_bulk_modulus_GPa": 280, "states_at_the_Fermi_level_per_eV_and_atom": 0.85, "mean_Bader_charges_e": {"Ni": -0.38, "W": 0.46}}}, "over_the_hops": {"on_Ni_sites": {"substitution_energy_eV": {"count": 3, "mean": {"r²SCAN": 1.9, "PBEsol": 1.87, "RPBE": 1.73}, "r²SCAN's_range": [1.06, 2.63], "r²SCAN's_standard_error": 0.45, "methods'_agreement_beyond_0.05_eV": {"on_each_member's_sign": {"agree": 3, "disagree": 0}, "on_each_pair's_order": {"agree": 3, "disagree": 0}}}, "binding_to_the_vacancy_eV": {"count": 1, "mean": {"r²SCAN": -0.21, "PBEsol": -0.28, "RPBE": -0.27}, "methods'_agreement_beyond_0.05_eV": {"on_each_member's_sign": {"agree": 1, "disagree": 0}}}, "barrier_eV": null, "activation_over_the_host's_own_atom_eV": null}, "on_W_sites": {"substitution_energy_eV": {"count": 1, "mean": {"r²SCAN": 0.39, "PBEsol": 0.31, "RPBE": 0.28}, "methods'_agreement_beyond_0.05_eV": {"on_each_member's_sign": {"agree": 1, "disagree": 0}}}, "binding_to_the_vacancy_eV": {"count": 1, "mean": {"r²SCAN": 0.98, "PBEsol": 0.81, "RPBE": 0.83}, "methods'_agreement_beyond_0.05_eV": {"on_each_member's_sign": {"agree": 1, "disagree": 0}}}, "barrier_eV": null, "activation_over_the_host's_own_atom_eV": null}}, "hops": [{"hop": 1, "cell": 2, "between_sites_of": "Ni", "no_barrier": "From both sites the guest relaxed to within 1 Å of one place, so it makes no hop between them.", "no_binding": "The guest's places with and without the vacancy are 1.1 Å apart, so the difference between two sites might count as binding.", "doubts": ["At the start, the guest lies over 1 Å from its place in the hop of the host's own atom."], "substitution_energy_eV": {"r²SCAN": 2.0, "PBEsol": 2.01, "RPBE": 1.92}, "barrier_of_the_host's_own_atom_eV": {"r²SCAN": 0.3, "PBEsol": 0.24, "RPBE": 0.23}, "vacancy's_formation_energy_with_no_guest_eV": {"r²SCAN": 2.0, "PBEsol": 2.16, "RPBE": 1.98}, "in_r²SCAN": {"with_no_vacancy": {"distance_from_the_site_Å": 0.7, "neighbours": {"Ni": {"count": 6, "shortest_Å": 2.49, "mean_Å": 2.72}, "W": {"count": 9, "shortest_Å": 2.83, "mean_Å": 3.1}}, "charge_e": 1.44, "volume_Å³": 12.5, "moment_μB": 0.0}, "at_the_start": {"neighbours": {"Ni": {"count": 7, "shortest_Å": 2.58, "mean_Å": 3.0}, "W": {"count": 11, "shortest_Å": 2.9, "mean_Å": 3.29}}, "charge_e": 1.59, "volume_Å³": 13.6, "moment_μB": 0.0, "atoms_near": "Ni 1.19 -2.06 -0.98; Ni -2.38 -0.19 -0.99; Ni 0.23 2.07 2.00; W 2.36 1.50 0.79; W -1.89 2.25 0.57; W -1.27 -2.55 -1.00; W 2.39 -1.35 1.29; Ni 1.40 -0.50 -2.67; W 0.52 2.98 -0.61; Ni -1.87 -1.90 1.74; W 0.01 -0.87 3.19; Ni -1.68 0.81 2.76; W -0.98 -0.84 -3.15; Ni 2.39 1.60 -1.82; W 0.43 -3.17 1.46"}}}, {"hop": 2, "cell": 2, "between_sites_of": "W", "no_barrier": "From both sites the guest relaxed to within 1 Å of one place, so it makes no hop between them.", "substitution_energy_eV": {"r²SCAN": 0.39, "PBEsol": 0.31, "RPBE": 0.28}, "binding_to_the_vacancy_eV": {"r²SCAN": 0.98, "PBEsol": 0.81, "RPBE": 0.83}, "barrier_of_the_host's_own_atom_eV": {"r²SCAN": 0.96, "PBEsol": 0.93, "RPBE": 0.91}, "vacancy's_formation_energy_with_no_guest_eV": {"r²SCAN": 1.84, "PBEsol": 1.93, "RPBE": 1.64}, "in_r²SCAN": {"with_no_vacancy": {"distance_from_the_site_Å": 0.3, "neighbours": {"Ni": {"count": 7, "shortest_Å": 2.59, "mean_Å": 2.93}, "W": {"count": 9, "shortest_Å": 2.74, "mean_Å": 3.11}}, "charge_e": 1.5, "volume_Å³": 13.1, "moment_μB": 0.0}, "at_the_start": {"neighbours": {"Ni": {"count": 6, "shortest_Å": 2.67, "mean_Å": 2.91}, "W": {"count": 9, "shortest_Å": 3.05, "mean_Å": 3.37}}, "charge_e": 1.61, "volume_Å³": 14.4, "moment_μB": 0.0, "atoms_near": "Ni 1.19 2.38 0.26; Ni 1.08 1.22 -2.14; Ni -1.27 -2.44 -0.03; Ni -1.32 0.42 -2.47; W 2.98 0.52 0.39; W -2.96 -0.58 -0.48; W -2.14 -0.69 2.08; W 0.62 -2.41 -1.91; W 0.45 0.68 3.03; Ni 1.95 -1.55 1.97; Ni 2.68 -0.78 -1.77; W -0.20 -2.35 2.57; W -0.63 2.90 -2.02"}}}, {"hop": 3, "cell": 3, "between_sites_of": "Ni", "no_barrier": "From both sites the guest relaxed to within 1 Å of one place, so it makes no hop between them.", "doubts": ["Some of these results are doubtful; see the notes after them."], "substitution_energy_eV": {"r²SCAN": 1.06, "PBEsol": 0.97, "RPBE": 0.9}, "binding_to_the_vacancy_eV": {"r²SCAN": -0.21, "PBEsol": -0.28, "RPBE": -0.27}, "barrier_of_the_host's_own_atom_eV": {"r²SCAN": 1.86, "PBEsol": 1.93, "RPBE": 1.76}, "vacancy's_formation_energy_with_no_guest_eV": {"r²SCAN": 0.44, "PBEsol": 0.55, "RPBE": 0.38}, "host_settled_by_eV": {"r²SCAN": 0.02}, "in_r²SCAN": {"with_no_vacancy": {"distance_from_the_site_Å": 0.4, "neighbours": {"Ni": {"count": 9, "shortest_Å": 2.45, "mean_Å": 2.84}, "W": {"count": 7, "shortest_Å": 2.82, "mean_Å": 3.11}}, "charge_e": 1.45, "volume_Å³": 12.4, "moment_μB": 0.0}, "at_the_start": {"neighbours": {"Ni": {"count": 8, "shortest_Å": 2.58, "mean_Å": 2.94}, "W": {"count": 9, "shortest_Å": 2.78, "mean_Å": 3.22}}, "charge_e": 1.47, "volume_Å³": 13.2, "moment_μB": 0.0, "atoms_near": "Ni 2.02 0.43 -1.55; Ni 0.73 -1.63 -2.00; W 1.23 1.84 1.68; W 0.02 -2.80 0.24; Ni -0.18 0.56 -2.82; W -1.10 -1.32 2.34; Ni -0.98 2.72 0.43; Ni -2.33 0.69 -1.65; Ni -1.04 1.31 2.47; W 0.33 2.56 -1.59; W -2.86 0.77 0.97; W -2.72 -1.52 -0.09; Ni 2.57 -1.85 0.10; Ni 0.89 -0.01 3.23; W -1.69 -1.80 -2.52"}}, "notes_on_the_results": {"doubts": ["At the start, a host atom lies over 1 Å from its place in the hop of the host's own atom."]}}, {"hop": 4, "cell": 3, "between_sites_of": "Ni", "no_barrier": "From both sites the guest relaxed to within 1 Å of one place, so it makes no hop between them.", "no_binding": "The guest's places with and without the vacancy are 2.5 Å apart, so the difference between two sites would count as binding.", "doubts": ["At the start, the guest lies over 1 Å from its place in the hop of the host's own atom."], "substitution_energy_eV": {"r²SCAN": 2.63, "PBEsol": 2.63, "RPBE": 2.38}, "barrier_of_the_host's_own_atom_eV": {"r²SCAN": 0.22, "PBEsol": 0.19, "RPBE": 0.18}, "vacancy's_formation_energy_with_no_guest_eV": {"r²SCAN": 1.72, "PBEsol": 1.87, "RPBE": 1.65}, "host_settled_by_eV": {"r²SCAN": 0.02}, "in_r²SCAN": {"with_no_vacancy": {"distance_from_the_site_Å": 0.3, "neighbours": {"Ni": {"count": 8, "shortest_Å": 2.39, "mean_Å": 2.73}, "W": {"count": 6, "shortest_Å": 2.72, "mean_Å": 3.01}}, "charge_e": 1.31, "volume_Å³": 12.4, "moment_μB": 0.0}, "at_the_start": {"neighbours": {"Ni": {"count": 5, "shortest_Å": 2.44, "mean_Å": 2.76}, "W": {"count": 10, "shortest_Å": 2.79, "mean_Å": 3.15}}, "charge_e": 1.43, "volume_Å³": 12.9, "moment_μB": 0.0, "atoms_near": "Ni -1.46 1.90 0.44; Ni -0.64 -2.30 -1.38; W 1.81 -2.06 -0.51; Ni 1.28 -1.24 2.16; W 0.79 -0.70 -2.66; Ni -0.28 -2.68 1.05; Ni 2.56 0.62 1.28; W 1.00 2.79 -0.21; W -1.48 -0.50 2.53; W 0.59 1.50 2.50; W -2.12 -0.13 -2.12; W -2.45 -2.22 0.32; W 3.04 0.55 -1.32; W -1.03 2.33 -2.24"}}}], "run_times": ["r²SCAN relaxations and elastic bands in our DFT code, for a hop into a vacancy, 4 runs (99 atoms): 25 to 39 s each on one H200.", "searches for lower electronic states, and single points in r²SCAN, PBEsol and RPBE, in our DFT code, 6 runs (99 to 100 atoms): 46 to 142 s each on one H200.", "a search for paths on the learned potential PET-MAD-S 1.6, 4 runs (99 atoms): 63 to 84 s each on 4 vCPUs (AMD EPYC).", "r²SCAN relaxations and elastic bands in our DFT code, for a hop into a vacancy, 4 runs (99 atoms): 16 to 22 s each on one H100.", "searches for lower electronic states, and single points in r²SCAN, PBEsol and RPBE, in our DFT code, 11 runs (99 to 100 atoms): 39 to 56 s each on one H100.", "r²SCAN relaxations in our DFT code, of a guest on the host's site, 4 runs (100 atoms): 206 to 255 s each on 8 vCPUs (AMD EPYC 9755).", "r²SCAN relaxation of an element's crystal in our DFT code, 3 runs (1 to 2 atoms): 7 to 22 s each on 8 vCPUs (AMD EPYC).", "PBEsol relaxation of an element's crystal in our DFT code, 3 runs (1 to 2 atoms): 7 to 14 s each on 8 vCPUs (AMD EPYC).", "RPBE relaxation of an element's crystal in our DFT code, 3 runs (1 to 2 atoms): 8 to 13 s each on 8 vCPUs (AMD EPYC)."]}